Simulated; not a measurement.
{"formula": "CoSbSe", "space_group": "P2_13", "property": "electric field gradients and quadrupole couplings", "method": {"name": "r²SCAN", "program": "dft", "known_error": "In our tests on 74 crystals, 83 quadrupole couplings of various elements lay typically 10% from the measured ones, and within 25% four times in five, though small ones can be far off."}, "notes": ["The gradients are for atoms at rest. Vzz is the tensor's principal value of largest size. A coupling is the size of eQVzz/h, for the isotope's tabulated quadrupole moment Q (Stone, IAEA, INDC(NDS)-0833, 2021).", "Spin–orbit coupling is left out, which can move the gradients at and beside Sb. In our tests it moved some heavy elements' by next to nothing, and Bi's in Bi₂Se₃ by over half."], "caution": "The crystal's structure or ground state is in some doubt; see the notes after the results.", "values": {"sites": {"Co": {"Vzz_1e21_V_per_m2": -2.94, "asymmetry": 0.0, "isotope": "59Co", "quadrupole_coupling_size_MHz": 29.8, "highest_NQR_line_MHz": 6.39}, "Sb": {"Vzz_1e21_V_per_m2": 38.9, "asymmetry": 0.0, "Vzz_axis": "along ⟨111⟩ (towards a neighbouring Se)", "isotope": "121Sb", "quadrupole_coupling_size_MHz": 511, "highest_NQR_line_MHz": 153}, "Se": {"Vzz_1e21_V_per_m2": 7.58, "asymmetry": 0.0}}}, "structure": {"cell": {"a": 6.006}, "sites": [["Co", "4a", 0.2583, 0.2583, 0.2583], ["Sb", "4a", 0.6218, 0.6218, 0.6218], ["Se", "4a", 0.8751, 0.8751, 0.8751]], "relaxed_in": "r²SCAN", "starting_structure": "a calculated one from the Alexandria database"}, "ground_state": {"method": "r²SCAN", "program": "dft", "energy_above_hull_meV_per_atom": 26, "magnetic_order": "none"}, "notes_on_the_results": {"notes": ["Among the atoms of Sb, Vzz lies along 4 different directions.", "By Löwdin's projections, Sb's p orbital along the axis of Vzz holds 0.80 electrons, and the two across it 1.17 each on average. These counts move charge from anions to cations, so they compare only between sites with like neighbours, and to about 0.03 electron. In our tests such counts followed large changes of a gradient, but not always those of about 10%.", "The remaining notes are on the crystal's structure and ground state.", "The crystal lies 26 meV per atom above another structure of this formula, one built by analogy with a form of CoSbS, in space group Pmn2_1.", "Without spin–orbit coupling, a narrow gap in r²SCAN of a compound of Sb, Te, Hg or Tl can be too wide as well as too narrow."]}, "run_times": {"this_property": ["r²SCAN single point with electric field gradients (12 atoms, 250 k-points): 15 s on 4 vCPUs (Intel Xeon).", "r²SCAN single point (12 atoms, 250 k-points): 24 s on 4 vCPUs (Intel Xeon).", "Together these used 2.6 vCPU-minutes."]}}